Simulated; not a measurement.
{"formula": "ScZrS2", "space_group": "R3m", "property": "orbital make-up of the electronic states", "method": {"name": "r²SCAN, with Löwdin's projections of the states", "program": "our DFT code", "known_error": "In our tests on 61 crystals, our DFT code and VASP agreed within 0.05 eV on a centre and 1 point on a share nine times in ten, but another choice of orbitals often changes a share by 10 to 60% of itself, and typically moves a centre by 0.1 eV, or by 0.3 for an early metal's d and 0.7 for a metal's p."}, "notes": ["Our DFT code projects the states on free atoms' orbitals, made orthogonal by Löwdin's method, and our own script averages over energy, so counts and shares are approximate.", "A shell's centre is the mean energy of the middle 80% of its filled states, over all its element's atoms, and its marks are the means around their 10% and 90% points. Its count includes its share of the bonds, so a formally empty shell has one too.", "Energies are from the Fermi level, and states are counted down to −17 eV. A shell may have gaps between its marks, so its centre is a mean and needn't be a level. Weight in a distant band can pull a mark far out, and the centre too.", "Densities of states are of both spins, and are converged to about 5%, except beside narrow peaks and in dips. Those at the Fermi level are averaged over about 0.1 eV, so beside a steep edge they take in its tail.", "The rest of the states lies in shells that aren't named, such as most elements' outer s, or in no orbital, as between the atoms. Most metals' empty p shells aren't projected on, so their neighbours' counts and shares take in part of that weight.", "The d shell of Sc is wide enough to take in part of the neighbours' states, so its weight in the filled states and at the Fermi level can be too high."], "structure": {"cell": {"a": 3.55, "c": 19.591}, "sites": [["Sc", "3a", 0, 0, 0], ["Zr", "3a", 0, 0, 0.1704], ["S", "3a", 0, 0, 0.4161], ["S", "3a", 0, 0, 0.5867]], "relaxed_in": "r²SCAN", "starting_structure": "a calculated one from the Alexandria database"}, "values": {"filled_shells": {"Sc 3d": {"electrons_per_atom": 2.0, "centre_eV": -3.6, "lower_mark_eV": null, "upper_mark_eV": -0.2}, "Zr 4d": {"electrons_per_atom": 3.2, "centre_eV": -3.53, "lower_mark_eV": null, "upper_mark_eV": -0.6}, "S 3p": {"electrons_per_atom": 4.6, "centre_eV": -5.77, "lower_mark_eV": -7.2, "upper_mark_eV": -4.5}}, "states_at_the_fermi_level_per_eV_per_atom": 0.69, "mean_states_per_eV_per_atom_in_ranges_from_the_fermi_level": {"−1.5 to 0 eV": 0.31, "−0.3 to 0 eV": 0.56, "0 to 0.3 eV": 0.84, "0 to 1.5 eV": 0.8}, "shares_at_the_fermi_level_percent": {"Sc 3d": 52, "Zr 4d": 31, "S 3p": 7, "the rest": 10}, "states_at_the_fermi_level_per_eV_per_atom_of_its_element": {"Sc 3d": 1.45, "Zr 4d": 0.87, "S 3p": 0.091}}, "ground_state": {"method": "r²SCAN", "program": "our DFT code", "energy_above_hull_meV_per_atom": 104, "magnetic_order": "none"}, "notes_on_the_results": {"notes": ["Part of Sc 3d lies far down, among the s bands, which pull its lower mark down to −10.0 eV, so that isn't given as a value.", "Part of Zr 4d lies far down, among the s bands, which pull its lower mark down to −9.7 eV, so that isn't given as a value.", "Within 1.5 eV of the Fermi level the density of states, per eV and atom and averaged over about 0.1 eV, is highest (1.10) at +1.35 eV. Within 1.5 eV of the Fermi level it is lowest (0.099) at −0.70 eV."]}, "run_times": {"this_property": ["Our DFT code, r²SCAN single point with density of states (4 atoms, 12×12×12 k-mesh, 22×22×22 k-mesh for the density of states): 26 s on 16 vCPUs (Intel Xeon)."]}}